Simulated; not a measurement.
{"formula": "Ba8Sb5I", "space_group": "I-4", "property": "refractive index and optical absorption", "method": {"name": "r²SCAN+rVV10 by independent particles, moved to HSE06's gap, without excitons, local fields, phonons or spin–orbit coupling", "program": "dft", "known_error": "In our tests on 54 crystals with direct gaps over 1.2 eV, it missed the refractive index measured below the gap by 3% on average, while Abbe numbers were about a quarter too high, and absorption near the edge was often only half the measured."}, "notes": ["The onsets share the error of HSE06's gap. In our tests on 150 semiconductors to which it gave 1 to 4 eV, HSE06 missed the measured gap by 0.3 eV on average, and was up to about 1 eV too narrow in ionic ones.", "The remaining notes are on the crystal's structure and ground state.", "The gap in r²SCAN+rVV10 is typically 20 to 30% too narrow, by our tests.", "With spin–orbit coupling a gap in r²SCAN+rVV10 is usually too narrow, so it needn't be nearer the real one than the gap without."], "caution": "Some of these results are doubtful; see the notes after them.", "structure": {"cell": {"a": 10.489, "c": 10.463}, "sites": [["Ba", "8g", 0.0726, 0.3154, 0.9358], ["Ba", "8g", 0.0773, 0.1664, 0.3037], ["Sb", "2a", 0, 0, 0], ["Sb", "8g", 0.1306, 0.2478, 0.6208], ["I", "2c", 0, 0.5, 0.25]], "relaxed_in": "r²SCAN+rVV10", "starting_structure": "a calculated one from the Alexandria database"}, "values": {"refractive_index_at_long_wavelengths": 2.95, "electronic_permittivity": 8.72, "refractive_index_at_589_nm": 4.29, "refractive_index_at_589_nm_by_polarisation": {"across c": 4.3, "along c": 4.25}, "birefringence_at_long_wavelengths": 0.063, "birefringence_at_589_nm": 0.054, "abbe_number": null, "onset_of_direct_absorption_at_1_per_μm_eV": 1.55, "onset_above_band_gap_eV": 0.04, "onset_of_direct_absorption_at_10_per_μm_eV": 1.96, "direct_absorption_at_589_nm_per_μm": 26, "efficiency_of_an_ideal_solar_cell_0.5_μm_thick_by_direct_absorption_percent": 30.4}, "ground_state": {"method": "r²SCAN+rVV10", "program": "dft", "energy_above_hull_meV_per_atom": 0, "magnetic_order": "none"}, "notes_on_the_results": {"notes": ["Every transition is moved up by 0.27 eV, which makes the least direct gap 1.50 eV, as in HSE06. That is also its band gap.", "The transition across r²SCAN+rVV10's least direct gap, at Γ, is allowed: its Kane energy 2|p|²/m is 1.55 eV, as a mean over polarisations (0.38 across c and 3.9 along c). That is summed over the 3 transitions within about 0.03 eV of the lowest. Another strong transition lies only 0.06 eV higher, and isn't counted.", "The polarisations' onsets lie close together: their spread, from where one reaches 1 per μm to where all do, is 0.06 eV.", "Up to 9 eV, the mean ε₂, smoothed by 0.1 eV, has peaks of 12 at 2.3 eV and 10 at 4.3 eV.", "Light of 589 nm lies above the direct gap, so the index there is the real part of a complex one, which we haven't tested and which can change fast with the wavelength. The mean index doesn't rise from 656 nm to 486, where it is 3.93 and 2.97, so it has no Abbe number.", "Sunlight (AM1.5G) offers 28.9 mA/cm² above the band gap of 1.50 eV, of which a film 500 nm thick on a mirror, with no reflection at its front, absorbs 27.4. With only the radiative loss of a perfect absorber with that gap, a film's efficiency would be 30.4%.", "Spin–orbit coupling, which is left out, narrows the least direct gap by 0.18 eV, and may move the onsets by as much."]}, "run_times": {"this_property": ["HSE06 single point with band energies (14 atoms, 3×3×3 k-mesh, bands at 4 k-points): 50 s on 16 vCPUs (AMD EPYC).", "r²SCAN+rVV10 single point with independent-particle optics (14 atoms, 3×3×3 k-mesh, 222 bands, k·p interpolation between the k-points): 50 s on 4 vCPUs (AMD EPYC).", "r²SCAN+rVV10 single point with independent-particle optics (14 atoms, 3×3×3 k-mesh, 1 k-point for the optics, 66 empty bands): 30 s on 4 vCPUs (AMD EPYC).", "Together these used 19 vCPU-minutes."]}}